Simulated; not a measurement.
{"material": "amorphous Si₀.₈Ti₀.₂O₂ on Ge", "family": "amorphous insulators on silicon, germanium and other cubic channels", "design": {"channel": "Ge", "host": "Si", "guest": "Ti", "share": 0.2, "nitrogen": 0}, "what": "one periodic stack of amorphous Si₀.₈Ti₀.₂O₂ and Ge(001), with two interfaces", "formula": "Ti9Ge88O106Si36", "method": "A stack is periodic, with two abrupt interfaces on Ge(001), and has no native oxide, interlayer, hydrogen or fixed charge. The insulator has just enough extra anions to take the electrons of the faces' cut bonds. The insulator was melted and quenched between the faces by the learned potential PET-MAD, with every mass set to 25 u, under restraints that keep the channel whole, its back bonds free of anions, the anions apart and the film unpolarised. Then r²SCAN relaxed it for up to about eight steps at one k-point, with the channel's inner planes held, and lined up the two sides by the potentials at their atoms. The insulator's edges are medians over 6 cells of the glass alone, which PET-MAD quenched and r²SCAN relaxed. They are from PBE0 with 1/ε∞ of exact exchange, in one snapshot of PET-MAD's zero-point and 300 K vibrations. The channel's edges are HSE06's at r²SCAN's lattice, with the valence edge raised as spin–orbit coupling raises r²SCAN's. The code is our DFT code, but for the channel's lattice and spin–orbit shift and the glass's ε∞, which are VASP's.", "check_against_measurements": {"summary": "This method failed its check, against internal photoemission from one group on 12 channels and photoemission from seven groups on silicon. Between channels, a change in the insulator's conduction edge over the channel's valence edge was 0.68 eV off (root mean square), where 0.5 was allowed and predicting no change gives 0.70. A change of insulator was 0.69 eV off for electrons, against 0.64, and 0.87 for holes, against 0.92. Without silica, both were about twice as far off as predicting no change. Against internal photoemission, the conduction edges of insulators other than silica lay 0.5 eV too low on silicon, on average, and 0.5 eV too high on germanium. Barriers for holes were 0.7 eV too high on average, and Al₂O₃'s and HfO₂'s on silicon 0.9 to 2.3 eV too high. Nine of the alloy channels weren't compared, SiGe among them. The channel's gap, which the barrier for electrons subtracts, is unchecked, as are the density, the permittivity and the bonds.", "properties": {}}, "caveats": ["The potential feels no long-range field, and it sets where the ions near the interface end up, and so the interface's dipole. Melting eight pairs again in r²SCAN moved their mean barriers by up to 0.7 eV, and the standard errors leave that out.", "A stack has a gap if r²SCAN gives it over 0.3 eV at its one k-point. The others are averaged in, and the mean is unsound if they are the majority.", "By our own rule, a cell is partly crystallised if its cations' strongest Bragg peak is over half a perfect crystal's. Glassy ones have 0.15 to 0.4 of it, and some lie between.", "The hybrid's gaps of these glasses can miss those of real films by about 2 eV either way. Silica's is 9.9 eV against a measured 8.9 (Afanas'ev and Stesmans, 2000)."], "this_stack": {"electron_barrier_ev": 3.994, "hole_barrier_ev": 3.144, "r2scan_gap_at_one_k_point_ev": 0.364}, "mean_of_all_stacks": {"electron_barrier_ev": 2.735, "hole_barrier_ev": 4.405, "percent_with_a_gap": 80.0}, "partly_crystallised": false, "strongest_bragg_peak_of_the_cations": 0.236, "mean_atom_of_the_channel_faces": {"bonds_to_insulator_anions": 1.938, "bonds_to_insulator_cations": 0.0, "bonds_along_the_face": 0.125, "share_with_under_four_bonds": 0.062}, "largest_force_left_ev_angstrom": 0.061, "quench_ps": 13.8, "structure_from_learned_potential": {"lattice_angstrom": [[11.361, 0.0, 0.0], [0.0, 11.361, 0.0], [0.0, 0.0, 32.37]], "sites_fractional": [["Ge", 0.0526, 0.0592, 0.4276], ["Ge", 0.2108, 0.2106, 0.4347], ["Ge", 0.0233, 0.5316, 0.4297], ["Ge", 0.2627, 0.8437, 0.4603], ["Ge", 0.4839, 0.9856, 0.4314], ["Ge", 0.7779, 0.2207, 0.4414], ["Ge", 0.5292, 0.5384, 0.4244], ["Ge", 0.7423, 0.7614, 0.445], ["Ge", 0.1251, 0.3736, 0.3931], ["Ge", 0.3689, 0.1262, 0.3918], ["Ge", 0.134, 0.8791, 0.3969], ["Ge", 0.3519, 0.6459, 0.4006], ["Ge", 0.6394, 0.3634, 0.3997], ["Ge", 0.8834, 0.1198, 0.3873], ["Ge", 0.6287, 0.8731, 0.3936], ["Ge", 0.8737, 0.6497, 0.3948], ["Ge", 0.0012, 0.2548, 0.348], ["Ge", 0.2517, 0.9981, 0.3492], ["Ge", 0.006, 0.7588, 0.3511], ["Ge", 0.2566, 0.5013, 0.3522], ["Ge", 0.504, 0.2525, 0.3528], ["Ge", 0.7493, 0.9963, 0.3498], ["Ge", 0.4975, 0.7467, 0.3524], ["Ge", 0.7568, 0.5017, 0.3537], ["Ge", 0.125, 0.125, 0.3071], ["Ge", 0.375, 0.375, 0.3071], ["Ge", 0.125, 0.625, 0.3071], ["Ge", 0.375, 0.875, 0.3071], ["Ge", 0.625, 0.125, 0.3071], ["Ge", 0.875, 0.375, 0.3071], ["Ge", 0.625, 0.625, 0.3071], ["Ge", 0.875, 0.875, 0.3071], ["Ge", 0.0, 0.0, 0.2632], ["Ge", 0.25, 0.25, 0.2632], ["Ge", 0.0, 0.5, 0.2632], ["Ge", 0.25, 0.75, 0.2632], ["Ge", 0.5, 0.0, 0.2632], ["Ge", 0.75, 0.25, 0.2632], ["Ge", 0.5, 0.5, 0.2632], ["Ge", 0.75, 0.75, 0.2632], ["Ge", 0.125, 0.375, 0.2194], ["Ge", 0.375, 0.125, 0.2194], ["Ge", 0.125, 0.875, 0.2194], ["Ge", 0.375, 0.625, 0.2194], ["Ge", 0.625, 0.375, 0.2194], ["Ge", 0.875, 0.125, 0.2194], ["Ge", 0.625, 0.875, 0.2194], ["Ge", 0.875, 0.625, 0.2194], ["Ge", 0.0, 0.25, 0.1755], ["Ge", 0.25, 0.0, 0.1755], ["Ge", 0.0, 0.75, 0.1755], ["Ge", 0.25, 0.5, 0.1755], ["Ge", 0.5, 0.25, 0.1755], ["Ge", 0.75, 0.0, 0.1755], ["Ge", 0.5, 0.75, 0.1755], ["Ge", 0.75, 0.5, 0.1755], ["Ge", 0.125, 0.125, 0.1316], ["Ge", 0.375, 0.375, 0.1316], ["Ge", 0.125, 0.625, 0.1316], ["Ge", 0.375, 0.875, 0.1316], ["Ge", 0.625, 0.125, 0.1316], ["Ge", 0.875, 0.375, 0.1316], ["Ge", 0.625, 0.625, 0.1316], ["Ge", 0.875, 0.875, 0.1316], ["Ge", 0.0026, 0.9994, 0.085], ["Ge", 0.2504, 0.2472, 0.0853], ["Ge", 0.9954, 0.5045, 0.0873], ["Ge", 0.2398, 0.7577, 0.0855], ["Ge", 0.507, 0.9943, 0.0901], ["Ge", 0.7531, 0.2543, 0.0872], ["Ge", 0.4944, 0.5045, 0.0871], ["Ge", 0.7638, 0.7401, 0.088], ["Ge", 0.1172, 0.3836, 0.0443], ["Ge", 0.3828, 0.1093, 0.0454], ["Ge", 0.1083, 0.8656, 0.0348], ["Ge", 0.3747, 0.6421, 0.044], ["Ge", 0.6219, 0.3782, 0.0448], ["Ge", 0.8919, 0.1432, 0.0435], ["Ge", 0.6496, 0.8798, 0.0511], ["Ge", 0.8738, 0.6165, 0.0365], ["Ge", 0.9722, 0.2986, 0.9948], ["Ge", 0.2539, 0.991, 0.9986], ["Ge", 0.9883, 0.7194, 0.9794], ["Ge", 0.2584, 0.5, 0.0033], ["Ge", 0.531, 0.2176, 0.0062], ["Ge", 0.7542, 0.023, 0.0074], ["Ge", 0.5285, 0.759, 0.0088], ["Ge", 0.7073, 0.5236, 0.9957], ["O", 0.2529, 0.7093, 0.9109], ["Si", 0.7539, 0.1191, 0.8142], ["O", 0.0097, 0.5828, 0.8122], ["O", 0.8188, 0.5675, 0.5889], ["O", 0.6519, 0.0927, 0.8482], ["O", 0.9916, 0.0342, 0.6942], ["O", 0.9465, 0.8051, 0.8177], ["O", 0.1714, 0.5102, 0.6122], ["O", 0.7656, 0.0899, 0.7062], ["O", 0.3463, 0.1583, 0.7588], ["Ti", 0.4111, 0.2656, 0.7262], ["Si", 0.2416, 0.062, 0.7521], ["Ti", 0.0108, 0.193, 0.8014], ["O", 0.6391, 0.5116, 0.7306], ["Si", 0.1723, 0.2028, 0.9424], ["O", 0.2844, 0.119, 0.8549], ["Si", 0.8608, 0.6262, 0.6872], ["Si", 0.7344, 0.862, 0.5357], ["Si", 0.7326, 0.5642, 0.763], ["O", 0.1783, 0.7408, 0.8265], ["O", 0.5166, 0.2244, 0.6221], ["O", 0.5933, 0.6263, 0.8786], ["O", 0.1338, 0.1359, 0.7706], ["Ti", 0.9023, 0.478, 0.8324], ["Si", 0.7482, 0.6793, 0.6086], ["O", 0.5029, 0.263, 0.9547], ["O", 0.2757, 0.4852, 0.5295], ["O", 0.4604, 0.4641, 0.9181], ["O", 0.2965, 0.2737, 0.9206], ["O", 0.8143, 0.5946, 0.8563], ["O", 0.8675, 0.9187, 0.8841], ["O", 0.3964, 0.5595, 0.6192], ["O", 0.296, 0.349, 0.8443], ["Si", 0.1145, 0.7481, 0.5289], ["O", 0.9007, 0.2788, 0.4675], ["O", 0.6593, 0.4023, 0.8757], ["Si", 0.0502, 0.7169, 0.804], ["O", 0.1026, 0.7448, 0.7574], ["O", 0.8112, 0.9887, 0.8057], ["O", 0.9103, 0.5045, 0.4665], ["Si", 0.3035, 0.0171, 0.5811], ["Ti", 0.6022, 0.2952, 0.5833], ["O", 0.1851, 0.0609, 0.5537], ["O", 0.6826, 0.1739, 0.7755], ["O", 0.2442, 0.5041, 0.9481], ["O", 0.2475, 0.9945, 0.4747], ["Ti", 0.2974, 0.4678, 0.5873], ["O", 0.7434, 0.7938, 0.5788], ["O", 0.9996, 0.6299, 0.682], ["O", 0.5779, 0.4497, 0.6568], ["Si", 0.1633, 0.0466, 0.8668], ["O", 0.4843, 0.2296, 0.8741], ["O", 0.8718, 0.7683, 0.9476], ["Si", 0.3456, 0.2382, 0.8684], ["Ti", 0.0329, 0.3081, 0.6468], ["O", 0.5107, 0.0778, 0.474], ["Si", 0.5328, 0.527, 0.6175], ["O", 0.8214, 0.9888, 0.9598], ["O", 0.6912, 0.4879, 0.9414], ["Si", 0.6172, 0.0894, 0.5077], ["O", 0.0797, 0.6109, 0.5311], ["O", 0.6407, 0.6221, 0.4436], ["O", 0.0716, 0.2976, 0.9515], ["O", 0.3433, 0.2684, 0.6763], ["Si", 0.2905, 0.846, 0.9081], ["Si", 0.1163, 0.0468, 0.6697], ["O", 0.7079, 0.206, 0.9134], ["O", 0.9113, 0.2413, 0.6729], ["O", 0.4299, 0.8491, 0.8957], ["O", 0.2544, 0.2118, 0.4882], ["O", 0.6033, 0.2026, 0.5369], ["O", 0.4032, 0.4176, 0.7475], ["O", 0.0645, 0.3505, 0.8222], ["O", 0.2219, 0.035, 0.7032], ["O", 0.0023, 0.0374, 0.4785], ["Si", 0.6741, 0.1836, 0.7259], ["O", 0.8608, 0.2026, 0.8283], ["Si", 0.4026, 0.3613, 0.9464], ["O", 0.6368, 0.9668, 0.5326], ["O", 0.7102, 0.3098, 0.7066], ["O", 0.6112, 0.6428, 0.613], ["O", 0.9265, 0.1908, 0.7526], ["O", 0.5383, 0.0404, 0.9165], ["Si", 0.1816, 0.8278, 0.6154], ["O", 0.4139, 0.8504, 0.447], ["O", 0.303, 0.8804, 0.5937], ["O", 0.3361, 0.0896, 0.6216], ["Si", 0.6829, 0.4386, 0.6905], ["O", 0.0549, 0.6277, 0.9409], ["O", 0.0941, 0.4149, 0.6787], ["O", 0.5374, 0.4406, 0.5761], ["O", 0.6353, 0.111, 0.9928], ["O", 0.8591, 0.9293, 0.5294], ["O", 0.1276, 0.1082, 0.9106], ["O", 0.8379, 0.4012, 0.5343], ["O", 0.6541, 0.6271, 0.798], ["Si", 0.1508, 0.5059, 0.5084], ["O", 0.3147, 0.3103, 0.5967], ["O", 0.9693, 0.381, 0.6006], ["O", 0.2448, 0.7636, 0.5061], ["Si", 0.3742, 0.2239, 0.6304], ["Ti", 0.1455, 0.5729, 0.6682], ["Si", 0.9351, 0.9151, 0.4883], ["Si", 0.6942, 0.6632, 0.8441], ["O", 0.3654, 0.3856, 0.9942], ["O", 0.8189, 0.6498, 0.7352], ["Si", 0.5969, 0.1465, 0.8897], ["O", 0.4918, 0.8661, 0.9715], ["O", 0.2699, 0.9151, 0.9518], ["O", 0.1213, 0.1715, 0.6452], ["O", 0.7125, 0.7669, 0.4986], ["O", 0.7303, 0.1148, 0.477], ["Ti", 0.7792, 0.3503, 0.9135], ["O", 0.1016, 0.7989, 0.5743], ["Si", 0.1818, 0.4316, 0.8318], ["O", 0.7197, 0.8018, 0.8408], ["O", 0.2761, 0.9363, 0.7732], ["O", 0.5378, 0.1754, 0.7137], ["O", 0.2088, 0.1394, 0.9847], ["Si", 0.9277, 0.3913, 0.497], ["Ti", 0.2498, 0.7776, 0.7776], ["Si", 0.5353, 0.9005, 0.9248], ["O", 0.1612, 0.5152, 0.8736], ["O", 0.1572, 0.5503, 0.4592], ["O", 0.8987, 0.3862, 0.8821], ["O", 0.3606, 0.6628, 0.7666], ["O", 0.0301, 0.8106, 0.4949], ["O", 0.2241, 0.4963, 0.7906], ["O", 0.1978, 0.7197, 0.6455], ["Si", 0.175, 0.5914, 0.9158], ["O", 0.8479, 0.3608, 0.9716], ["O", 0.8112, 0.4629, 0.7867], ["Si", 0.8387, 0.8805, 0.8362], ["O", 0.8024, 0.7157, 0.6531], ["Si", 0.3155, 0.5303, 0.7531], ["O", 0.0665, 0.3887, 0.5091], ["Si", 0.9015, 0.1376, 0.707], ["Si", 0.8065, 0.8817, 0.9272], ["O", 0.7435, 0.3404, 0.6022], ["O", 0.8049, 0.4973, 0.6744], ["Si", 0.5932, 0.5006, 0.9021], ["O", 0.3868, 0.0543, 0.5405], ["Si", 0.2675, 0.0865, 0.5128], ["O", 0.6062, 0.6424, 0.9857], ["O", 0.8598, 0.8778, 0.4474], ["O", 0.055, 0.065, 0.8372], ["Si", 0.8459, 0.4272, 0.5841], ["O", 0.6679, 0.8492, 0.9205], ["O", 0.1214, 0.9405, 0.637], ["O", 0.2074, 0.9146, 0.8758], ["O", 0.2512, 0.5566, 0.7096]]}, "structure_after_r2scan": {"lattice_angstrom": [[11.361, 0.0, 0.0], [0.0, 11.361, 0.0], [0.0, 0.0, 32.37]], "sites_fractional": [["Ge", 0.0513, 0.0552, 0.4307], ["Ge", 0.2099, 0.2058, 0.4375], ["Ge", 0.015, 0.521, 0.4312], ["Ge", 0.2537, 0.8397, 0.4639], ["Ge", 0.4746, 0.9786, 0.4333], ["Ge", 0.7737, 0.2094, 0.4438], ["Ge", 0.528, 0.5338, 0.4263], ["Ge", 0.7404, 0.7589, 0.4454], ["Ge", 0.124, 0.3684, 0.3952], ["Ge", 0.3661, 0.1228, 0.3932], ["Ge", 0.1315, 0.8736, 0.3981], ["Ge", 0.3554, 0.638, 0.3976], ["Ge", 0.6391, 0.358, 0.4002], ["Ge", 0.8825, 0.115, 0.3886], ["Ge", 0.6251, 0.8721, 0.3953], ["Ge", 0.873, 0.6447, 0.3961], ["Ge", 0.9998, 0.2517, 0.3493], ["Ge", 0.2486, 0.9956, 0.3502], ["Ge", 0.0025, 0.7555, 0.3517], ["Ge", 0.2507, 0.4976, 0.3525], ["Ge", 0.5007, 0.2496, 0.3533], ["Ge", 0.7463, 0.9945, 0.3504], ["Ge", 0.4966, 0.7469, 0.3526], ["Ge", 0.755, 0.5004, 0.3544], ["Ge", 0.125, 0.125, 0.3071], ["Ge", 0.375, 0.375, 0.3071], ["Ge", 0.125, 0.625, 0.3071], ["Ge", 0.375, 0.875, 0.3071], ["Ge", 0.625, 0.125, 0.3071], ["Ge", 0.875, 0.375, 0.3071], ["Ge", 0.625, 0.625, 0.3071], ["Ge", 0.875, 0.875, 0.3071], ["Ge", 0.0, 0.0, 0.2632], ["Ge", 0.25, 0.25, 0.2632], ["Ge", 0.0, 0.5, 0.2632], ["Ge", 0.25, 0.75, 0.2632], ["Ge", 0.5, 0.0, 0.2632], ["Ge", 0.75, 0.25, 0.2632], ["Ge", 0.5, 0.5, 0.2632], ["Ge", 0.75, 0.75, 0.2632], ["Ge", 0.125, 0.375, 0.2194], ["Ge", 0.375, 0.125, 0.2194], ["Ge", 0.125, 0.875, 0.2194], ["Ge", 0.375, 0.625, 0.2194], ["Ge", 0.625, 0.375, 0.2194], ["Ge", 0.875, 0.125, 0.2194], ["Ge", 0.625, 0.875, 0.2194], ["Ge", 0.875, 0.625, 0.2194], ["Ge", 0.0, 0.25, 0.1755], ["Ge", 0.25, 0.0, 0.1755], ["Ge", 0.0, 0.75, 0.1755], ["Ge", 0.25, 0.5, 0.1755], ["Ge", 0.5, 0.25, 0.1755], ["Ge", 0.75, 0.0, 0.1755], ["Ge", 0.5, 0.75, 0.1755], ["Ge", 0.75, 0.5, 0.1755], ["Ge", 0.125, 0.125, 0.1316], ["Ge", 0.375, 0.375, 0.1316], ["Ge", 0.125, 0.625, 0.1316], ["Ge", 0.375, 0.875, 0.1316], ["Ge", 0.625, 0.125, 0.1316], ["Ge", 0.875, 0.375, 0.1316], ["Ge", 0.625, 0.625, 0.1316], ["Ge", 0.875, 0.875, 0.1316], ["Ge", 0.0001, 0.0005, 0.0857], ["Ge", 0.2471, 0.2482, 0.086], ["Ge", 0.9936, 0.5052, 0.0882], ["Ge", 0.2378, 0.7581, 0.0863], ["Ge", 0.5042, 0.9965, 0.0903], ["Ge", 0.7513, 0.2559, 0.0878], ["Ge", 0.4924, 0.5055, 0.0878], ["Ge", 0.7612, 0.7419, 0.0886], ["Ge", 0.1134, 0.3832, 0.0451], ["Ge", 0.3755, 0.1103, 0.046], ["Ge", 0.1051, 0.8665, 0.0357], ["Ge", 0.3707, 0.6414, 0.0446], ["Ge", 0.6178, 0.3781, 0.0457], ["Ge", 0.8882, 0.1433, 0.0439], ["Ge", 0.645, 0.8796, 0.0514], ["Ge", 0.868, 0.6141, 0.0381], ["Ge", 0.9655, 0.3019, 0.9966], ["Ge", 0.2451, 0.9952, 0.9998], ["Ge", 0.9762, 0.7223, 0.983], ["Ge", 0.2519, 0.5011, 0.0047], ["Ge", 0.5239, 0.2179, 0.009], ["Ge", 0.7481, 0.0246, 0.009], ["Ge", 0.5239, 0.757, 0.0103], ["Ge", 0.7039, 0.5203, 0.9975], ["O", 0.2377, 0.7153, 0.9135], ["Si", 0.7412, 0.1186, 0.817], ["O", 0.9955, 0.5831, 0.8133], ["O", 0.8066, 0.5623, 0.5926], ["O", 0.6397, 0.0921, 0.8514], ["O", 0.9788, 0.0308, 0.697], ["O", 0.9321, 0.8038, 0.8198], ["O", 0.1587, 0.4893, 0.6161], ["O", 0.7524, 0.0897, 0.7086], ["O", 0.338, 0.1603, 0.7599], ["Ti", 0.3992, 0.2704, 0.727], ["Si", 0.2303, 0.0669, 0.7549], ["Ti", 0.9971, 0.1961, 0.8028], ["O", 0.6255, 0.5128, 0.7326], ["Si", 0.1604, 0.2048, 0.9438], ["O", 0.2722, 0.1228, 0.8555], ["Si", 0.8479, 0.6266, 0.6892], ["Si", 0.7259, 0.8555, 0.5369], ["Si", 0.7195, 0.5657, 0.7647], ["O", 0.1631, 0.7416, 0.8281], ["O", 0.5114, 0.2144, 0.623], ["O", 0.582, 0.6251, 0.881], ["O", 0.1255, 0.1463, 0.7733], ["Ti", 0.8897, 0.4773, 0.8339], ["Si", 0.7341, 0.6742, 0.611], ["O", 0.4951, 0.2592, 0.9572], ["O", 0.263, 0.4804, 0.5322], ["O", 0.4512, 0.4619, 0.9207], ["O", 0.2867, 0.2729, 0.923], ["O", 0.8022, 0.5938, 0.859], ["O", 0.8592, 0.9137, 0.887], ["O", 0.3858, 0.5434, 0.6218], ["O", 0.2812, 0.3542, 0.8483], ["Si", 0.1036, 0.7435, 0.5312], ["O", 0.8875, 0.2616, 0.4752], ["O", 0.6491, 0.4004, 0.8776], ["Si", 0.0358, 0.7172, 0.8052], ["O", 0.0885, 0.7482, 0.7591], ["O", 0.799, 0.9886, 0.8093], ["O", 0.8974, 0.4863, 0.4653], ["Si", 0.2947, 0.0114, 0.5843], ["Ti", 0.5967, 0.2857, 0.584], ["O", 0.1775, 0.0576, 0.5569], ["O", 0.668, 0.17, 0.7784], ["O", 0.2288, 0.5121, 0.9508], ["O", 0.2388, 0.9897, 0.4784], ["Ti", 0.2848, 0.4562, 0.5895], ["O", 0.7295, 0.7851, 0.5796], ["O", 0.9869, 0.6286, 0.6843], ["O", 0.5688, 0.4385, 0.6595], ["Si", 0.1512, 0.0501, 0.8674], ["O", 0.4716, 0.2313, 0.8769], ["O", 0.8542, 0.7747, 0.9551], ["Si", 0.3334, 0.241, 0.8698], ["Ti", 0.0232, 0.3045, 0.6486], ["O", 0.4955, 0.0678, 0.477], ["Si", 0.5234, 0.5155, 0.6199], ["O", 0.8115, 0.9969, 0.9604], ["O", 0.6809, 0.4855, 0.9432], ["Si", 0.6074, 0.0805, 0.5084], ["O", 0.0677, 0.6066, 0.5346], ["O", 0.6379, 0.6227, 0.4425], ["O", 0.0613, 0.3013, 0.9525], ["O", 0.3346, 0.268, 0.6763], ["Si", 0.2787, 0.8505, 0.9092], ["Si", 0.1038, 0.0421, 0.6725], ["O", 0.6944, 0.2055, 0.9168], ["O", 0.9006, 0.2376, 0.6741], ["O", 0.4184, 0.8501, 0.8975], ["O", 0.2507, 0.2071, 0.4912], ["O", 0.6008, 0.1973, 0.536], ["O", 0.3886, 0.4208, 0.75], ["O", 0.0497, 0.3539, 0.8254], ["O", 0.208, 0.0334, 0.7069], ["O", 0.9969, 0.0326, 0.481], ["Si", 0.6639, 0.1855, 0.7289], ["O", 0.8469, 0.2043, 0.8309], ["Si", 0.3959, 0.3563, 0.948], ["O", 0.6285, 0.9602, 0.5343], ["O", 0.7077, 0.3122, 0.7126], ["O", 0.5985, 0.6344, 0.6167], ["O", 0.9133, 0.1892, 0.7544], ["O", 0.5232, 0.0422, 0.9196], ["Si", 0.1689, 0.8216, 0.6173], ["O", 0.4038, 0.8439, 0.4486], ["O", 0.2909, 0.8742, 0.5964], ["O", 0.3281, 0.0813, 0.6255], ["Si", 0.673, 0.4364, 0.6936], ["O", 0.0398, 0.6357, 0.9431], ["O", 0.0756, 0.409, 0.6836], ["O", 0.5344, 0.4322, 0.5781], ["O", 0.6229, 0.1062, 0.9973], ["O", 0.8511, 0.9225, 0.5311], ["O", 0.1172, 0.1112, 0.9115], ["O", 0.8261, 0.4037, 0.5363], ["O", 0.6426, 0.6296, 0.8001], ["Si", 0.1381, 0.5019, 0.5112], ["O", 0.311, 0.2983, 0.5961], ["O", 0.9587, 0.3782, 0.6024], ["O", 0.2353, 0.7572, 0.5092], ["Si", 0.3692, 0.2164, 0.6314], ["Ti", 0.1297, 0.5646, 0.6702], ["Si", 0.9281, 0.9104, 0.49], ["Si", 0.6829, 0.6629, 0.8464], ["O", 0.3556, 0.385, 0.9949], ["O", 0.8063, 0.6508, 0.7373], ["Si", 0.5842, 0.1468, 0.8925], ["O", 0.4792, 0.8633, 0.9736], ["O", 0.2604, 0.9234, 0.9524], ["O", 0.1105, 0.1657, 0.6477], ["O", 0.7066, 0.763, 0.4989], ["O", 0.7152, 0.0967, 0.4743], ["Ti", 0.7689, 0.3492, 0.9154], ["O", 0.088, 0.7995, 0.5758], ["Si", 0.1665, 0.4356, 0.8347], ["O", 0.7067, 0.8022, 0.8447], ["O", 0.2592, 0.9431, 0.7785], ["O", 0.5287, 0.1847, 0.7151], ["O", 0.1924, 0.1416, 0.9866], ["Si", 0.9159, 0.3829, 0.4995], ["Ti", 0.2349, 0.7825, 0.7795], ["Si", 0.5224, 0.9019, 0.9272], ["O", 0.1443, 0.5201, 0.8763], ["O", 0.1436, 0.5476, 0.4624], ["O", 0.8879, 0.3876, 0.8848], ["O", 0.3441, 0.6659, 0.7686], ["O", 0.0216, 0.8044, 0.4961], ["O", 0.2107, 0.4991, 0.7937], ["O", 0.1844, 0.7072, 0.6445], ["Si", 0.1599, 0.5974, 0.9181], ["O", 0.8379, 0.3641, 0.9752], ["O", 0.7967, 0.464, 0.789], ["Si", 0.8263, 0.8792, 0.8391], ["O", 0.7889, 0.7152, 0.655], ["Si", 0.2998, 0.5327, 0.7555], ["O", 0.0546, 0.3844, 0.5115], ["Si", 0.8889, 0.1355, 0.7086], ["Si", 0.7948, 0.8846, 0.93], ["O", 0.7358, 0.3321, 0.6044], ["O", 0.7928, 0.4973, 0.677], ["Si", 0.5832, 0.4991, 0.9039], ["O", 0.3796, 0.0486, 0.5443], ["Si", 0.2614, 0.0821, 0.5163], ["O", 0.6049, 0.6413, 0.9883], ["O", 0.8553, 0.8763, 0.4484], ["O", 0.041, 0.0672, 0.8386], ["Si", 0.8346, 0.4229, 0.5864], ["O", 0.6561, 0.8531, 0.924], ["O", 0.1114, 0.9314, 0.6416], ["O", 0.1959, 0.9185, 0.8768], ["O", 0.2332, 0.5555, 0.7123]]}, "definitions": "The barrier for holes is the channel's valence edge less the insulator's, and that for electrons is the insulator's conduction edge less the channel's. By our own rule, the glass's valence edge passes over one filled level for every 20 anions, which in oxides usually puts it 0.2 to 0.7 eV under the highest, and with nitrogen can put it further. Its conduction edge passes over up to as many empty levels that are spread over fewer than ten atoms.", "run_times": ["r²SCAN and HSE06 on the channel's crystal in our DFT code (8 atoms): 44 s on 16 vCPUs (Intel Xeon).", "melt, quench and vibrations of the glass with PET-MAD, 6 runs (120 atoms): 1,881 to 2,859 s each on 4 vCPUs (AMD EPYC).", "r²SCAN relaxation of the glass in our DFT code, 6 runs (120 atoms): 203 to 392 s each on 16 vCPUs (AMD EPYC).", "levels of the glass in our DFT code, once with HSE06 and twice with dielectric-dependent PBE0, 6 runs (120 atoms): 291 to 526 s each on 16 vCPUs (AMD EPYC, Intel Xeon).", "melt and quench of the insulator on the channel with PET-MAD, 10 runs (239 atoms): 652 to 1,787 s each on 16 vCPUs (AMD EPYC, Intel Xeon).", "r²SCAN relaxation of the stack in our DFT code, 10 runs (239 atoms): 245 to 941 s each on 16 vCPUs (AMD EPYC, Intel Xeon)."]}